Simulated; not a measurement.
{"property": "capture of carriers at a defect's level", "host": "α-quartz SiO₂", "formula": "SiO2", "space_group": "P3_221", "defect": "N on a site of O", "symbol": "N_O", "level": "(0/-1)", "series": ["Capture at the levels of N_O in α-quartz SiO₂", "Capture at the (0/-1) level of N_O in α-quartz SiO₂, alone and with a neighbouring defect", "Capture at the (0/-1) level of defects on a site of O in α-quartz SiO₂", "Capture at the (0/-1) level of N on an anion's site, in several hosts"], "method": "Every value is calculated by DFT, and not measured, in our plane-wave PAW DFT code. Each is under its method's name: the screened hybrid HSE06; DD-r²SCAN, which is r²SCAN with a share of 1/ε∞ = 0.417 of unscreened exact exchange; the middle-range hybrid HISS; or plain r²SCAN, whose gap is too narrow. The cell has 144 sites, on r²SCAN's lattice, with one mean-value k-point and smooth cutoffs centred on 510 eV (HSE06 and HISS) and 540 eV (DD-r²SCAN and r²SCAN). Each charge's start came from a search of many sites, shapes and spins in r²SCAN and HSE06, on an earlier build. HSE06 relaxed those starts. To find two states that a downhill path joins, one charge's structure is then given the other charge and relaxed. Each method relaxed both states at those spins, and followed each along the line through the minima, with closed shells kept unpolarised. Lower electronic states were searched for at both minima's structures, and not at the other points. The points take a looser SCF tolerance than the default, which moved a test's energy by under 0.2 meV. Where the carrier leaves its orbital on the defect, the difference of the two curves is extended as a straight line. Levels have Kumagai and Oba's correction (Phys. Rev. B 89, 195205), and count from that method's own band edges. The ions beyond the cell are added, as a second vibration that a point charge displaces, to the relaxation energies, Huang–Rhys factors, light, barriers and cross-sections. Cross-sections follow Alkauskas, Yan and Van de Walle (Phys. Rev. B 90, 075202), on each method's anharmonic curves. All take HSE06's electron–phonon coupling with the bands within 26 meV of the edge, uncorrected for the cell's charge, and a point charge's Sommerfeld factor at HSE06's harmonic mean mass. That analysis is by our own code. There is no spin–orbit coupling, dispersion term, vibrational entropy or narrowing of the gap by vibrations.", "lab_check": {"result": "This kind missed most of the marks that were set before it was compared with measurements. Only its levels passed. The figures are HSE06's, mostly for Si, Ge and GaN, and no gate oxide or silicon nitride was checked.", "levels": "Passed in HSE06 and DD-r²SCAN, and missed in the other two. 55 of 57 were found, and missed by 0.13 eV on average (10% of the gap), and by up to 0.67. DD-r²SCAN's missed by 0.13, HISS's by 0.18 and r²SCAN's by 0.28. Differences within a host missed by 0.14 eV, which is 90% of their mean size, though those over 0.2 eV had the right sign in 93% of pairs. The only three in oxides (Ga₂O₃ and ZnO) were all about 0.4 eV too shallow (34 to 71% of their depth). HSE06's gaps of GaN and AlN are 8% too narrow, and the other hybrids' 5 to 16% too wide. Oxides' gaps may be further off.", "relaxation_energies": "Missed. 20 were too large by 0.17 eV on average (53% of the measured mean), as an offset and not a factor, and the other hybrids' were larger still. In GaN about 0.07 eV of that comes from how the measured ones are defined. Changes within a host were good to 28%, and those over 0.1 eV had the right sign in 96% of pairs. Ten phonon energies were 37% too low, largely as they leave out the ions beyond the cell.", "light": "Missed. All 16 energies were too low, by 0.45 eV on average (17%; DD-r²SCAN's missed by 12% and HISS's by 11%) and by up to 1.3 in ZnO, though changes over 0.2 eV within a host all had the right sign. Ten widths in GaN were within 11% on average, but their order was unreliable.", "cross_sections": "Missed badly. 30 of 44 got a value. The 16 that release under three times their relaxation energy were off by a median factor of 10, and by up to 10⁵. The other 14 were off by a median factor of about 6,000, and by up to 10¹⁰ or more, nearly all too low, as were all 7 at attractive centres.", "barriers": "Missed. The cross-sections' own had a value for only 11, which missed by 0.02 eV on average, or as much as their size. Of the 16 classical barriers on the curves, 8 were under 0.1 eV, and the rest were 0.12 to 2.3 eV. So a high barrier or a small cross-section here doesn't show that the real capture is slow."}, "known_error": "A random sample, of 69 levels of 25 defects, was repeated in HSE06 in a cell about twice as large, at one k-point. In gaps over 2 eV the levels moved by 0.3% of the gap on average, the relaxation energies by 1.5% of their mean and the barriers by 5% of theirs. In narrower gaps those were 1.3%, 7% and 27%, the last mostly in a few cases. Cross-sections typically moved under twofold, but at worst by over 10⁵ (in Ge). By the later, fuller set of those repeats, about one in nine distances between the minima, and one in seven Huang–Rhys factors, moved by 10% or more. Searching 26 crossings in all coordinates changed their barriers by about 20% of their mean, and lowered 5 by over 0.1 eV. In a small cell, VASP's HSE06 repeated 172 sums of the two relaxation energies to 0.3% of their mean in the wider gaps, and to 0.5% in the narrower. In one more it ended in another electronic state, and was 55% higher. A barrier that rests on an extended curve is rough. Searching 61 defects again, with three times the random moves, found a lower state at 7 of their 183 stable charges (4%).", "definitions": "Q is the mass-weighted distance along the straight line from the higher charge's minimum (x = 0) to the lower's (x = 1). A charge's relaxation energy is its energy at the other's structure above its own minimum. Its phonon energy is from the cell's curvature along Q about that minimum, and its Huang–Rhys factor counts the phonons in its relaxation. A barrier on the curves is the least classical energy at which the two states meet, with the carrier at its band's edge. Tunnelling or a crossing off the line can make a real activation energy far lower, and a repulsive centre's field adds to it. Marcus's is (released − λ)²/4λ, for the mean relaxation energy λ, where the two are within twofold. A capture is inverted if it releases more than the final charge's relaxation energy. Light's energies are vertical ones, between the level and that band's edge. They're given where they lie in the gap and both charges keep the carrier on the defect, and don't show that it glows. A width is at half height, for a Gaussian. It takes one vibration along the line for all those in the cell, and so is narrower than they would give wherever soft and stiff ones both take part. A cross-section is for direct capture by many phonons alone, into one final structure, and is the coefficient over √(3kT/m), with the density-of-states mass. It leaves out capture through excited or hydrogen-like states, other vibrations, Auger capture and light, so a real one can be far larger. The carrier is taken to be in its band, though many oxides trap holes by themselves. A host's atom between the sites, with an empty site beside it, has sometimes just swung aside by about 1 Å, with its bonds whole. A small v is a vacancy.", "notes_with_values_in_HSE06_unless_they_name_another_method": ["Some of these results are doubtful; see the notes after them."], "band_gap_eV": {"HSE06": 7.82, "DD-r²SCAN": 10.58, "HISS": 8.97, "r²SCAN": 6.61}, "level_above_valence_band_eV": {"HSE06": 3.75, "DD-r²SCAN": 5.64, "HISS": 4.54, "r²SCAN": 2.9}, "distance_between_the_minima_u½Å": {"HSE06": 1.68, "DD-r²SCAN": 1.69, "HISS": 1.69, "r²SCAN": 1.68}, "longest_move_of_an_atom_Å": {"HSE06": 0.14, "DD-r²SCAN": 0.14, "HISS": 0.14, "r²SCAN": 0.14}, "part_of_each_relaxation_energy_from_ions_beyond_the_cell_eV": 0.33, "states": [{"charge": 0, "net_spin_μB": 1, "structure_in_HSE06": "One N lies on a 2-fold site of O, with 2 Si at 1.70 to 1.71 Å.", "relaxation_energy_eV": {"HSE06": 1.3, "DD-r²SCAN": 1.38, "HISS": 1.38, "r²SCAN": 1.23}, "phonon_energy_meV": {"HSE06": 52, "DD-r²SCAN": 53, "HISS": 53, "r²SCAN": 50}, "Huang_Rhys_factor": {"HSE06": 21.0, "DD-r²SCAN": 22.0, "HISS": 22.0, "r²SCAN": 20.0}}, {"charge": -1, "net_spin_μB": 0, "structure_in_HSE06": "One N lies on a 2-fold site of O, with 2 Si at 1.61 Å.", "relaxation_energy_eV": {"HSE06": 1.35, "DD-r²SCAN": 1.42, "HISS": 1.41, "r²SCAN": 1.3}, "phonon_energy_meV": {"HSE06": 57, "DD-r²SCAN": 59, "HISS": 59, "r²SCAN": 56}, "Huang_Rhys_factor": {"HSE06": 21.0, "DD-r²SCAN": 21.0, "HISS": 21.0, "r²SCAN": 20.0}}], "electron_capture": {"reaction": "N_O(0) + e⁻ → N_O(-1)", "centre": "neutral", "energy_released_eV": {"HSE06": 4.08, "DD-r²SCAN": 4.94, "HISS": 4.44, "r²SCAN": 3.71}, "Marcus's_barrier_eV": {"HSE06": 1.43, "DD-r²SCAN": 2.23, "HISS": 1.66, "r²SCAN": 1.18}, "emitted_light_eV": {"HSE06": 2.73, "DD-r²SCAN": 3.52, "HISS": 3.03, "r²SCAN": 2.41}, "its_width_at_0_K_eV": {"HSE06": 0.73, "DD-r²SCAN": 0.75, "HISS": 0.74, "r²SCAN": 0.72}, "absorbed_light_that_frees_the_carrier_eV": {"HSE06": 5.38, "DD-r²SCAN": 6.32, "HISS": 5.81, "r²SCAN": 4.94}, "doubts_on_the_cross_section": "In HSE06 the capture releases over three times its relaxation energy, where one vibration gives far too little, and other routes usually take over.", "direct_multiphonon_cross_section_at_300_K_cm²": {"HSE06": "under 1e-24", "DD-r²SCAN": "under 1e-24", "HISS": "under 1e-24", "r²SCAN": 2.8e-23}, "in_HSE06": {"coupling_eV_per_u½Å": 0.018, "coupling_taken_at": "N_O(-1)", "Sommerfeld_factor_at_300_K": 1.0}}, "hole_capture": {"reaction": "N_O(-1) + h⁺ → N_O(0)", "centre": "attractive", "energy_released_eV": {"HSE06": 3.75, "DD-r²SCAN": 5.64, "HISS": 4.54, "r²SCAN": 2.9}, "barrier_rests_on_an_extended_curve_in": "HSE06 and r²SCAN", "barrier_on_the_curves_eV": {"DD-r²SCAN": "over 2.5"}, "Marcus's_barrier_eV": {"HSE06": 1.1, "DD-r²SCAN": "over 2.5", "HISS": 1.77, "r²SCAN": 0.53}, "emitted_light_eV": {"HSE06": 2.45, "DD-r²SCAN": 4.26, "HISS": 3.16, "r²SCAN": 1.67}, "its_width_at_0_K_eV": {"HSE06": 0.72, "DD-r²SCAN": 0.75, "HISS": 0.74, "r²SCAN": 0.68}, "absorbed_light_that_frees_the_carrier_eV": {"HSE06": 5.1, "DD-r²SCAN": 7.06, "HISS": 5.95, "r²SCAN": 4.2}, "doubts_on_the_cross_section": "An attractive centre often captures much faster through its hydrogen-like states.", "direct_multiphonon_cross_section_at_300_K_cm²": {"HSE06": 3.9e-22, "DD-r²SCAN": "under 1e-24", "HISS": "under 1e-24", "r²SCAN": 1.5e-18}, "in_HSE06": {"coupling_eV_per_u½Å": 0.0082, "coupling_taken_at": "N_O(0)", "Sommerfeld_factor_at_300_K": 63.0, "coefficient_at_300_K_cm³_per_s": 2.2e-15, "cross_section_cm²": {"150 K": 2.7e-22, "450 K": 1.3e-21}, "its_activation_energy_near_300_K_eV": 0.05}}, "agreement_between_methods": {"the_level_lies": {"in the gap's lower half": "HSE06 and r²SCAN", "in the gap's upper half": "DD-r²SCAN and HISS"}, "the_lower_barrier_on_the_curves_is": {"neither, within 0.05 eV or both too high": "HSE06", "the electron's": "DD-r²SCAN and HISS", "the hole's": "r²SCAN"}, "the_electron's_capture_is": {"inverted": "HSE06, DD-r²SCAN, HISS and r²SCAN"}, "the_hole's_capture_is": {"inverted": "HSE06, DD-r²SCAN, HISS and r²SCAN"}, "range_of_λ_among_the_hybrids_as_percent_of_its_mean": 6}, "atoms_in_HSE06": {"orbital_that_takes_the_carrier": "By Löwdin's projections at x = 0.5 and one k-point, which can make like atoms differ, it has 78% on N1 (mostly p), and 0% on the half of the atoms that is furthest from the defect.", "bonds_and_near_distances_that_change_most_Å_from_0_to_-1": ["Si2–N1 1.706 → 1.612", "Si1–N1 1.704 → 1.611", "Si1–O3 1.613 → 1.658", "Si2–O2 1.612 → 1.653", "O1–Si2 1.614 → 1.653", "Si1–O4 1.615 → 1.652"], "columns": "atom | place at x = 0, in Å from the defect's middle | move to x = 1, in Å | moments at x = 0 and 1, in μB | Bader charges likewise", "nearest_atoms": ["N1 | 0.00 0.00 0.00 | 0.06 0.05 0.07 | 0.76 0.00 | -1.62 -2.33", "Si1 | -1.56 0.32 0.60 | 0.12 0.00 -0.01 | 0.06 0.00 | 3.31 3.30", "Si2 | 0.99 0.62 -1.24 | -0.04 -0.04 0.08 | 0.06 0.00 | 3.31 3.29", "O1 | 1.03 -0.50 -2.40 | 0.02 0.05 -0.05 | 0.03 0.00 | -1.67 -1.68", "O2 | 2.44 0.89 -0.60 | 0.07 -0.05 -0.11 | 0.02 0.00 | -1.67 -1.68", "O3 | -1.44 1.44 1.75 | -0.11 0.01 0.04 | 0.03 0.00 | -1.66 -1.68", "O4 | -2.54 0.84 -0.57 | 0.02 0.02 0.03 | 0.01 0.00 | -1.67 -1.68"]}, "curves_in_HSE06": {"columns": "x | Q in u½Å | the cell's energy in eV above its own minimum, of N_O(0) | of N_O(-1). Brackets mark a point that the curve leaves out, as one charge's electrons are changing their state there or before it, and a dash one that wasn't obtained.", "points": ["-1.79 | -3.00 | 2.589 | 6.762", "-1.29 | -2.16 | 1.388 | 4.771", "-0.83 | -1.39 | 0.589 | 3.166", "-0.39 | -0.65 | 0.133 | 1.898", "0.00 | 0.00 | 0.000 | 1.019", "0.25 | 0.42 | 0.058 | 0.586", "0.50 | 0.84 | 0.235 | 0.266", "0.75 | 1.26 | 0.536 | 0.068", "1.00 | 1.68 | 0.967 | 0.000", "1.36 | 2.29 | 1.823 | 0.148", "1.73 | 2.90 | 2.955 | 0.608", "2.09 | 3.51 | (4.314) | 1.407", "2.47 | 4.15 | – | 2.606"]}, "host_crystal": {"primitive_cell_Å": ["4.9192 0.0000 0.0000", "-2.4596 4.2602 0.0000", "0.0000 0.0000 5.4160"], "supercell_matrix": [[-2, 1, 0], [-2, -3, 0], [2, 1, 2]], "nearest_image_Å": 13, "means_over_directions_in_r²SCAN": {"optical_permittivity": 2.4, "static_permittivity": 4.5, "mean_longitudinal_optical_phonon_meV": 124}, "masses_of_one_band_and_valley_in_HSE06": {"electron": {"density_of_states": 0.49, "harmonic_mean": 0.49}, "hole": {"density_of_states": 4.2, "harmonic_mean": 3.0}}}, "notes_on_the_results": {"notes_with_values_in_HSE06_unless_they_name_another_method": ["A level that involves a strongly relaxed state can depend on the cell. "]}, "run_times": ["HSE06 relaxation and search for lower electronic states in our DFT code, 3 runs (144 atoms): 21 to 26 s each on one H200.", "HSE06 in our DFT code: both charges' relaxations, the points of both curves, and the searches for lower electronic states (144 atoms): 157 s on one H200.", "HSE06 relaxation of the perfect supercell, and band edges in the primitive cell, in our DFT code (144 atoms): 15 s on one H200.", "HSE06 electron–phonon couplings with the band edges in our DFT code (144 atoms): 102 s on one H200.", "DD-r²SCAN in our DFT code: both charges' relaxations, the points of both curves, and the searches for lower electronic states (144 atoms): 253 s on one H200.", "DD-r²SCAN relaxation of the perfect supercell, and band edges in the primitive cell, in our DFT code (144 atoms): 14 s on one H200.", "HISS in our DFT code: both charges' relaxations, the points of both curves, and the searches for lower electronic states (144 atoms): 174 s on one H200.", "HISS relaxation of the perfect supercell, and band edges in the primitive cell, in our DFT code (144 atoms): 24 s on one H200.", "r²SCAN in our DFT code: both charges' relaxations, the points of both curves, and the searches for lower electronic states (144 atoms): 282 s on 32 vCPUs (AMD EPYC).", "r²SCAN relaxation of the perfect supercell, and band edges in the primitive cell, in our DFT code (144 atoms): 10 s on 32 vCPUs (AMD EPYC)."]}